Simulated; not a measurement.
{"step": "Ti(CH3CH(CH3)O)* + H* → Ti* + CH3CH(CH3)OH*", "face": "C54-TiSi₂(131)", "about": "Part of a network of reactions for the thermal atomic layer deposition of TiSi2 on itself. The slab was cut from the crystal at rev-vdW-DF2's lattice (a = 4.805, b = 8.267, c = 8.541 Å), and is 7.5 Å thick, with its lowest 50% of atoms held and Si and Ti outermost. In rev-vdW-DF2 its surface energy is 10% above that of the lowest face that was tried, (111), at chemical potentials midway between those of the film's equilibria with its two neighbouring solids. In rev-vdW-DF2's tests of this slab with Cl, CO and an adatom, a finer k-mesh than the energies' moved an energy of adsorption by up to 0.01 eV (0.8%), a wider cell (where the site was the same) by 0.008 eV (0.5%), and more held layers by 0.01 eV (0.7%), where the percentages are of those energies' mean size. By rev-vdW-DF2's static energies this ending would take up more Si even at the film's Si-poor limit, so a lone fragment here binds to a face that would probably be partly covered. The film is taken to be this form of the crystal, though it may grow in another, or be amorphous.", "method": "Plane-wave PAW DFT in our DFT code. rev-vdW-DF2 made the structures and vibrations, from starts that learned potentials proposed, and r²SCAN+rVV10, optB88-vdW and RPBE are single points on those structures. optB88-vdW is close kin to rev-vdW-DF2, so their agreement shows little, and RPBE has no dispersion, so it binds large fragments too weakly. A star marks what is adsorbed. Each fragment is alone in its cell on a clean face, where a film that grows is crowded and rough. Energies are electronic, with no zero-point energy unless they say so. The slab is Ti24Si48, with its lowest 36 atoms held, in a cell of 1.11 nm² by 25 Å, with a dipole correction. Its k-mesh is 2×2 shifted for structures and 3×3 shifted for energies, which are extrapolated from a Gaussian smearing of 0.2 eV. Each energy had a search for lower electronic states. rev-vdW-DF2's also tested for a magnet, and the other methods have spin only where it found one. Wavenumbers are with the slab held still, so by the reduced mass the stretch of a bond to one of its atoms is too low, by up to about half where that atom is much the lighter. Reactants and products are each at their lowest found, and apart, from runs that aren't among those timed here. Atoms count as bonded within 1.22 times the sum of their covalent radii plus 0.1 Å, and hollows of different stacking aren't told apart.", "search": "The learned potential PET-MAD began 18 scans and 40 guesses with the bonds half made, and refined the lowest. Another learned potential climbed from 32 copies of the lowest tops. DFT tried 2 of the lowest paths, and a lower one may exist. Moves between sites and conformers are taken to be faster than the step. One calculator jumped between all these structures, which is the likely cause of any warning on its trajectory's energy.", "known_errors": ["Against 15 barriers of small molecules on Ru, Rh, Ir and NiAl, derived from measurements (three are those of functionals that match molecular beams, one of them RPBE), the mean absolute error was 0.41 eV (46% of the mean size) in rev-vdW-DF2, 0.50 (55%) in r²SCAN+rVV10, 0.35 (39%) in optB88-vdW and 0.16 (18%) in RPBE. On average rev-vdW-DF2 put the 7 from the gas 0.56 eV (77%) too low, the 5 splittings on the surface 0.29 eV (31%) too low and the 3 recombinations 0.28 eV (22%) too high. In rev-vdW-DF2, 29 differences between them of over 0.2 eV (0.87 on average) were 58% off, and 86% had the right sign. So rev-vdW-DF2 missed our pass mark (0.2 eV and 25%, with differences under 50% off and 85% right in sign). RPBE met it. Trends between faces are barely tested. No measured case had a halogen, a precursor or a large ligand, or was on Mo or a silicide.", "In all 26 whole reactions that were checked against tabulated enthalpies (of metal halides, carbonyls and RuO₄), all four methods put the way from the gaseous precursor to the film too far uphill, by a mean 1.6 to 1.9 eV a molecule (47% to 57% of the mean size). Their spread doesn't show this error, and how it's shared among the steps is unknown.", "A random 162 steps were searched again on PET-MAD alone, about three times as hard and from another seed. In rev-vdW-DF2 its top was over 0.1 eV lower (about 14% of a typical barrier) in 24, and that much higher in 11. Only 10 of the lower ones were converged saddles that lead to the products, and those were at most 0.5 eV lower.", "As a test of the program alone, VASP made r²SCAN+rVV10 single points on the same structures for 1099 steps of smaller fragments without spin. Its barriers differed from our DFT code's by a mean 0.004 eV (0.6% of their mean size), and by at most 0.03."], "outcome": "The top is a saddle that was converged on DFT's forces, with a negative curvature along its mode. DFT relaxations from its two sides gave the structures before and after it. Those could stop at 0.05 eV/Å, so either may be a shelf and no true minimum. It's the highest point of a path of several stages, not all of which DFT followed.", "top_above_the_reactants_eV": {"rev-vdW-DF2": 2.34, "r²SCAN+rVV10": 2.4, "optB88-vdW": 2.36, "RPBE": 1.93, "range": "0.47 eV, 21% of their mean size (0.06 eV without RPBE)"}, "reaction_energy_eV": {"rev-vdW-DF2": 1.33, "r²SCAN+rVV10": 1.33, "optB88-vdW": 1.36, "RPBE": 1.12, "range": "0.24 eV, 19% of their mean size (0.03 eV without RPBE)", "signs": "agree"}, "rates": {"about": "By transition-state theory, at kT/h over the highest in free energy of the top and the two sides, with no tunnelling, diffusion or count of equivalent paths. Where two fragments meet, a constant is per site, and is to be multiplied by both coverages. The adsorbate's atoms vibrate harmonically on a rigid slab, with imaginary modes and those under 50 cm⁻¹ raised to that, which understates the entropy of what is loosely bound.", "°C": [200, 300, 400], "forward": {"rev-vdW-DF2_zero_point_change_to_the_top_eV": 0.12, "rev-vdW-DF2_prefactor_over_the_top_at_300_°C_per_s": "3.2e+13", "log10_rate_constant_per_s": {"rev-vdW-DF2": [-12.7, -8.1, -4.9], "r²SCAN+rVV10": [-13.4, -8.7, -5.4], "optB88-vdW": [-13.0, -8.3, -5.1], "RPBE": [-8.4, -4.6, -1.8], "range": [5.0, 4.1, 3.6], "range_without_RPBE": [0.7, 0.6, 0.5]}}, "backward": {"rev-vdW-DF2_zero_point_change_to_the_top_eV": -0.02, "rev-vdW-DF2_prefactor_over_the_top_at_300_°C_per_s": "6.8e+12", "log10_rate_constant_per_s": {"rev-vdW-DF2": [2.3, 4.2, 5.5], "r²SCAN+rVV10": [1.5, 3.5, 4.9], "optB88-vdW": [2.4, 4.2, 5.5], "RPBE": [4.4, 5.9, 6.9], "range": [2.9, 2.4, 2.0], "range_without_RPBE": [0.9, 0.7, 0.6]}}}, "in_rev-vdW-DF2": {"apart": {"Ti(CH3CH(CH3)O)*": "Ti to 4 Si and 2 Ti; O to 1 Ti", "H*": "H to 2 Ti", "Ti*": "Ti to 4 Si and 1 Ti", "CH3CH(CH3)OH*": "O to 1 Ti"}, "along_the_path": {"before": {"eV_against_the_top_on_the_structures_mesh": -0.87, "parting_Ti1–O12_Å": 2.13, "forming_O12–H13_Å": 0.98, "bonded": "Ti to 4 Si and 1 Ti"}, "top": {"eV_against_the_top_on_the_structures_mesh": 0.0, "parting_Ti1–O12_Å": 3.15, "forming_O12–H13_Å": 0.98, "bonded": "Ti to 4 Si and 1 Ti"}, "after": {"eV_against_the_top_on_the_structures_mesh": -0.75, "parting_Ti1–O12_Å": 4.87, "forming_O12–H13_Å": 0.98, "bonded": "Ti to 4 Si and 1 Ti; O to 1 Ti"}}, "at_the_top": {"bonds_to_the_slab_Å": {"Ti1–Si(s)": [2.36, 2.47, 2.49, 2.96], "Ti1–Ti(s)": [2.85]}, "own_bonds_Å": {"C2–C6": 1.52, "C6–C8": 1.52, "C6–O12": 1.46}, "bader_charge_e": 0.9, "bader_charges_e": {"Ti1": 0.97, "C2": 0.01, "C6": 0.46, "C8": 0.03, "O12": -1.09}, "work_function_eV": {"clean": 4.38, "with_it": 3.37}, "d_band_centre_of_the_bonded_atoms_when_clean_eV": 1.23, "largest_move_of_a_slab_atom_Å": 0.43, "wavenumbers_cm-1": "77i 27 47 56 67 86 158 180 232 265 273 357 410 465 479 791 902 906 925 1044 1092 1146 1215 1309 1338 1359 1371 1427 1432 1446 1452 2891 2914 2934 2985 3000 3004 3018 3594", "structure_Å": "Ti1 0.00 0.00 1.10; C2 4.81 -0.61 3.87; H3 5.31 -1.02 2.97; H4 5.29 -1.08 4.75; H5 5.00 0.47 3.92; C6 3.32 -0.92 3.84; H7 2.84 -0.51 4.75; C8 3.02 -2.40 3.72; H9 3.48 -2.81 2.81; H10 3.42 -2.94 4.59; H11 1.94 -2.57 3.67; O12 2.71 -0.28 2.68; H13 2.85 0.68 2.72; Ti(s) -2.25 0.08 -0.65; Si(s) 0.28 -1.24 -0.89; Si(s) 2.02 0.84 -0.10; Si(s) -1.64 -2.31 0.25; Si(s) -0.86 2.08 0.09"}}, "run_times": ["a search for a fragment's poses with the learned potential PET-MAD (84 atoms): 1,072 s on 16 vCPUs (Intel Xeon).", "a search for a step's saddles with the learned potential PET-MAD (85 atoms): 2,389 s on 16 vCPUs (Intel Xeon).", "rev-vdW-DF2 search for a saddle and its ends in our DFT code, with the learned potential PET-MAD choosing the steps (85 atoms): 3,090 s on 16 vCPUs (AMD EPYC).", "rev-vdW-DF2 relaxation of a slab in our DFT code (72 atoms): 31 s on 16 vCPUs (AMD EPYC).", "rev-vdW-DF2 single point on a slab in our DFT code, with a search for lower electronic states, 3 runs (72 to 85 atoms): 14 to 511 s each on 16 vCPUs (AMD EPYC, Intel Xeon).", "r²SCAN+rVV10 single point on a slab in our DFT code, with a search for lower electronic states, 2 runs (72 to 85 atoms): 104 to 226 s each on 16 vCPUs (AMD EPYC, Intel Xeon).", "optB88-vdW single point on a slab in our DFT code, with a search for lower electronic states, 2 runs (72 to 85 atoms): 31 to 59 s each on 16 vCPUs (AMD EPYC, Intel Xeon).", "RPBE single point on a slab in our DFT code, with a search for lower electronic states, 2 runs (72 to 85 atoms): 40 to 80 s each on 16 vCPUs (Intel Xeon).", "searches for saddles and their ends with a learned potential, and not DFT (85 atoms): 34 s on one shared H100.", "rev-vdW-DF2 force constants of an adsorbate by finite differences in our DFT code, 3 runs (85 atoms): 220 to 796 s each on 16 vCPUs (AMD EPYC, Intel Xeon)."]}